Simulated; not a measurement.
{"formula": "Li8TaO6", "space_group": "P-1", "property": "lattice thermal conductivity", "of": {"temperature_K": 600}, "method": {"name": "the phonons' Boltzmann equation with three-phonon, four-phonon and isotope scattering but none by spins, and wave-like tunnelling between branches, on forces from r²SCAN", "program": "The DFT code, phono3py 4.13 and FourPhonon 1.3, with our own scripts for the force constants", "known_error": "Our test against measurement left out runs that failed such a check."}, "notes": ["The crystal is taken as perfectly ordered, and any mixing of its elements on one kind of site, as in a solid solution, would usually lower the conductivity, and greatly if their masses differ widely.", "The forces are those of the antiferromagnetic state that was calculated, at 0 K. Heat that the spins carry is left out, and so is their scattering of phonons. That scattering would lower the lattice's part, above all where the spins are disordered. In our test at 300 K, MnF₂, MnO and MnTe, and NiO and Fe₂O₃ with a U, came out at 0.7 to 1.4 times their measured conductivities, but Cr₂O₃ at 3.4 times.", "An element's sites are numbered in the order in which the structure lists them.", "Wavevectors q are in the reciprocal axes of the conventional cell.", "The values leave out spin–orbit coupling.", "The remaining notes are on the crystal's structure and ground state.", "The magnetic orders were compared without spin–orbit coupling, which is strong on Ta, and can change which is lowest.", "r²SCAN can choose the wrong magnetic order, or give one to a crystal that really has none."], "caution": "Some of these results are doubtful; see the notes after them.", "values": {"conductivity_W_per_m_K": null}, "structure": {"cell": {"a": 5.33, "b": 5.446, "c": 5.932, "alpha": 91.01, "beta": 116.07, "gamma": 118.96}, "sites": [["Li", "2i", 0.1293, 0.2355, 0.636], ["Li", "2i", 0.2625, 0.4973, 0.3674], ["Li", "2i", 0.3009, 0.6301, 0.9745], ["Li", "2i", 0.4126, 0.8986, 0.6481], ["Ta", "1a", 0, 0, 0], ["O", "2i", 0.1291, 0.9052, 0.7542], ["O", "2i", 0.1541, 0.7629, 0.2442], ["O", "2i", 0.4783, 0.3917, 0.2388]], "relaxed_in": "r²SCAN", "starting_structure": "a calculated one from the Open Quantum Materials Database"}, "ground_state": {"method": "r²SCAN", "program": "dft", "energy_above_hull_meV_per_atom": 91, "magnetic_order": "antiferromagnetic"}, "notes_on_the_results": {"notes": ["The conductivity isn't settled, since the fitted force constants miss the cubic forces by 27.1%, where the limit is 25%. That is a failure of the fit, which in a magnet or a metal can come of the electrons changing their state as the atoms move.", "Its phonons' widths are on average 13.3% of their frequencies, where we trust this perturbation theory only up to 8%. Without four-phonon scattering, whose calculated rates are unsure once they are so high, the mean width would be 7.3%. The solution itself came to 2.42 W/(m K), as a mean over directions. That and the figures below may be far off, and count as no values. In our tests, crystals that were too anharmonic mostly came out at 0.4 to 0.9 times their measured conductivities, but CuI at 4 times. The force constants were fitted to the forces in 70 randomly displaced supercells, with Born charges found by perturbation theory with PBEsol+U, on the crystal as relaxed in that, with a U of 2.5 eV on Ta.", "By direction, the solution came to 2.37 W/(m K) along a, 2.31 along b and 2.56 along c, and its principal values are 2.19, 2.39 and 2.67. The lowest lies 34° from b.", "The heat capacity is 4.39 MJ/(m³ K). In displacements as large as classical thermal motion's, the cubic forces are 27% of the harmonic ones. The strongest bonds set that figure, which says little of a loosely held atom. Over all the modes, most of which carry little heat, the phonons' widths are on average 13.3% of their frequencies, and would be 7.3% without four-phonon scattering. Four-phonon collisions make 18% of the scattering of those that carry the heat.", "Half of the heat is carried by phonons below 70 cm⁻¹, and nine tenths below 362, in a spectrum that reaches 756. Half is carried by free paths of over 7.9 nm, in modes that hold 0.41% of the heat capacity. Half is carried by phonons that are faster than 3.7 km/s, and half by those that live longer than 2.0 ps. These medians follow whichever modes still carry the heat, so more scattering can raise them.", "By frequency, in steps of 50 cm⁻¹ from zero, the shares of the heat are 24, 47, 9, 1, 2, 3, 3, 3, 2 and 1%, with 5% above 500. By branch, counted from the lowest at each wavevector, the first 6 carry 24, 33, 24, 1, 0 and 1%, and the other 39 together 18%.", "These are the 8 modes with the largest shares of the heat on this mesh of 567 wavevectors, each with its number of equivalent wavevectors, its frequency, speed and lifetime, and their joint share: branch 3 at q = (0, 1/9, 0), ×2, 54 cm⁻¹, 6.6 km/s, 4.2 ps, 2.8%; branch 2 at q = (0, 1/9, 0), ×2, 34 cm⁻¹, 4.8 km/s, 7.7 ps, 2.7%; branch 2 at q = (0, 0, 1/7), ×2, 43 cm⁻¹, 4.6 km/s, 7.3 ps, 2.6%; branch 3 at q = (0, 0, 1/7), ×2, 62 cm⁻¹, 6.3 km/s, 3.7 ps, 2.5%; branch 2 at q = (1/9, −1/9, 0), ×2, 34 cm⁻¹, 4.0 km/s, 9.7 ps, 2.4%; branch 3 at q = (1/9, 0, −1/7), ×2, 62 cm⁻¹, 6.5 km/s, 3.4 ps, 2.4%; branch 3 at q = (1/9, 0, 0), ×2, 60 cm⁻¹, 6.0 km/s, 4.0 ps, 2.2%; branch 1 at q = (1/9, 0, −1/7), ×2, 32 cm⁻¹, 4.5 km/s, 6.0 ps, 2.0%. The modes nearest Γ also stand for the longer waves that the mesh misses, so their shares, and those of the lowest frequencies, depend on the mesh. The four-phonon rates are sampled at random, so the lifetime and share of a mode that is scattered mostly that way can be far off.", "It would be 14% higher without four-phonon scattering, the same with one isotope of each element, and the same by relaxation times. Tunnelling between modes gives 48% of it, or 1.2 W/(m K), which is left out of the shares of the heat above. Our own correction for the longest sound waves, which phono3py's mesh samples poorly, gives 9% of the conductivity. In grains of 100 nm, whose walls scatter every phonon, it is 2.26 W/(m K), or 93% as much. That includes 1.2 W/(m K) of tunnelling, which was calculated again with the walls' scattering added to the modes' widths. Of the heat in those grains, tunnelling aside, half is carried below 76 cm⁻¹ and nine tenths below 386, and the lowest three branches carry 78%. With tunnelling, the conductivity within such a grain is 2.22 W/(m K) along a, 2.17 along b and 2.39 along c. Tunnelling isn't calculated again for the mean values without four-phonon scattering and with one isotope of each element, but is held at 1.2 W/(m K).", "By the fitted force constants, the lowest optical mode at Γ is 182 cm⁻¹, with 47% of its kinetic energy on O (25% on O1 and 15% on O2), 33% on Li (21% on Li3) and 20% on Ta; and the lowest mode of the waves that double the cell, at q = (1/2, 1/2, 0), is 81 cm⁻¹, moving the atoms mostly along c, with 71% of its kinetic energy on Ta, 17% on O and 12% on Li. A mode can be low because its atoms are heavy, so these shares needn't show which atom is held most loosely.", "At 600 K its phonons are strongly damped. Heat then also shifts their frequencies, which is left out, and can change the value by a third or more.", "A separate calculation of its harmonic spectrum, by frozen waves, found no imaginary mode at its own wavevectors.", "The remaining notes are on the crystal's structure and ground state.", "The crystal's relaxation began in space group R-3 with 15 atoms in the primitive cell, and didn't keep that symmetry.", "Without a U, the gap in r²SCAN of a compound with moments on an open d shell can be several times too narrow."]}, "run_times": {"this_property": ["Drawing of randomly displaced supercells: 4 s on 4 vCPUs (Intel Xeon).", "r²SCAN single point, 74 runs (spin-polarised): from 25 s (90 atoms, 2×2×2 k-mesh) to 1.9 min (150 atoms, 2×2×2 k-mesh) on 16 vCPUs (AMD EPYC), summing to 68 min.", "PBEsol+U single point, 3 runs (30 atoms, spin-polarised): from 11 s (48 k-points) to 22 s (168 k-points) on 16 vCPUs (AMD EPYC), summing to 45 s.", "PBEsol+U search for the lowest filling of the orbitals (30 atoms, 12 k-points, spin-polarised, light settings): 37 s on 4 vCPUs (AMD EPYC).", "PBEsol+U relaxation (30 atoms, 48 k-points, spin-polarised, 7 steps): 17 s on 16 vCPUs (AMD EPYC).", "PBEsol+U single point with band energies, 3 runs (30 atoms, 168 k-points, spin-polarised): from 20 s (bands at 15 k-points) to 41 s (bands at 145 k-points) on 16 vCPUs (AMD EPYC), summing to 83 s.", "PBEsol+U DFPT permittivity and Born charges with their ground state (30 atoms, 90 k-points, 144-point k-mesh for the field's response in a reduced basis, spin-polarised): 4.2 min on 16 vCPUs (AMD EPYC).", "phono3py and FourPhonon, phonon Boltzmann transport with three-phonon scattering and randomly sampled four-phonon processes, after a fit of force constants to given forces (15 atoms, 567 three-phonon q-points): 13 min on 16 vCPUs (AMD EPYC).", "Together these used 23 vCPU-hours."]}}